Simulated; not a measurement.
{"formula": "MgAg7In4", "space_group": "P-1", "property": "Bader charges", "method": {"name": "r²SCAN, with Bader's analysis of the density", "program": "our DFT code", "known_error": "In our tests on over 100 crystals, our DFT code's and VASP's mean charges of an element differed by 0.01 e in the median, and by about 0.3 e at most, in perchlorates, where our DFT code's match a calculation with all the electrons."}, "notes": ["Sites are numbered by element in the order of the structure's list, and are given only where an element's atoms differ by 0.05 e or more.", "A Bader charge is not an oxidation state: in a salt it's usually smaller, and in an alloy it also counts how the atoms share the space.", "Our own script averages the atoms' charges, and gives any maximum of the density on a bond between two like atoms of a non-metal or metalloid to those atoms.", "Electrons between the atoms, as in an electride, count as an atom's unless the density has a maximum there."], "values": {"mean_charges_e": {"Mg": 1.53, "Ag": -0.31, "In": 0.16}, "charges_of_unlike_sites_e": {"Ag1": -0.61, "Ag2": -0.29, "Ag3": -0.2, "Ag4": -0.31, "In1": 0.23, "In2": 0.1}, "mean_basin_volumes_Å3": {"Mg": 7.1, "Ag": 21.0, "In": 21.6}}, "structure": {"cell": {"a": 5.312, "b": 5.54, "c": 8.334, "alpha": 91.1, "beta": 99.41, "gamma": 95.4}, "sites": [["Mg", "1a", 0, 0, 0], ["Ag", "1c", 0, 0.5, 0], ["Ag", "2i", 0.2007, 0.2477, 0.3106], ["Ag", "2i", 0.2619, 0.8963, 0.5615], ["Ag", "2i", 0.4504, 0.7449, 0.9033], ["In", "2i", 0.1368, 0.3952, 0.6593], ["In", "2i", 0.3762, 0.777, 0.2329]], "relaxed_in": "r²SCAN", "starting_structure": "a calculated one from the Alexandria database"}, "ground_state": {"method": "r²SCAN", "program": "our DFT code", "energy_above_hull_meV_per_atom": 67, "magnetic_order": "none"}, "run_times": {"this_property": ["Our DFT code, r²SCAN single point with Bader charges (12 atoms, 400 k-points): 47 s on 16 vCPUs (Intel Xeon)."]}}